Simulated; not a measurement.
{"formula": "NaAg5F6", "space_group": "C2/m", "property": "phonon spectrum", "method": {"name": "harmonic phonons by finite displacements in r²SCAN", "program": "Our DFT code for the forces and phonopy 4.13 for the interpolation, with our own scripts for the force constants and sums", "known_error": "In our tests of r²SCAN, 11 of 136 crystals with a measured structure had an imaginary mode, and in 7 crystals whose lowest mode was at 20i to 73i cm⁻¹, VASP's lay within 9 cm⁻¹ of it."}, "notes": ["The force constants are from frozen waves at 6 distinct wavevectors, on a superlattice that is at least 11 Å across.", "The LO–TO splitting is from Born charges and ε∞ found by perturbation theory in our DFT code with r²SCAN.", "The optical frequencies at Γ are without the shift of the longitudinal modes.", "The zone's boundary is listed only where a wave doubles the cell.", "The dispersion's lines are in the reciprocal axes of the conventional cell, and run from Γ up to the wave that doubles the primitive cell. A point with * is interpolated, which is least sure for the lowest branches, and can make a real mode imaginary. At ζ = 0 the longitudinal modes have their shift for that direction.", "A negative frequency is an imaginary one.", "Wavevectors q are in the reciprocal axes of the conventional cell. After ≡ comes the shortest equivalent one.", "The remaining notes are on the crystal's structure and ground state.", "r²SCAN puts Cu's and Ag's filled d levels too high, so such a compound's gap is typically 1 to 2 eV too narrow, and can close."], "caution": "Some of these results are doubtful; see the notes after them.", "structure": {"cell": {"a": 6.304, "b": 9.819, "c": 5.703, "beta": 106.36}, "sites": [["Na", "2a", 0, 0, 0], ["Ag", "2d", 0, 0.5, 0.5], ["Ag", "4g", 0, 0.3497, 0], ["Ag", "4h", 0, 0.1895, 0.5], ["F", "4i", 0.2167, 0, 0.7299], ["F", "8j", 0.2283, 0.1583, 0.2234]], "relaxed_in": "r²SCAN", "starting_structure": "a calculated one from the Alexandria database"}, "values": {"has_imaginary_modes": true, "most_imaginary_frequency_cm-1": -40, "most_imaginary_at": "Γ", "highest_frequency_cm-1": 349, "optical_frequencies_at_gamma_cm-1": [-40, 38, 43, 54, 62, 65, 68, 70, 74, 90, 99, 106, 122, 137, 138, 152, 160, 162, 162, 173, 185, 196, 217, 222, 223, 231, 243, 248, 255, 263, 281, 290, 293], "highest_longitudinal_frequency_at_gamma_cm-1": 349, "frequencies_at_zone_boundary_cm-1": {"q = (1, 0, 0) ≡ (0, 1, 0)": [-30, 22, 25, 29, 44, 58, 58, 60, 61, 64, 70, 71, 86, 96, 96, 106, 113, 135, 154, 157, 172, 178, 183, 192, 212, 221, 221, 222, 237, 238, 251, 263, 267, 284, 304, 318], "q = (0, 0, 1/2)": [-26, 25, 36, 37, 41, 43, 53, 57, 63, 65, 66, 70, 83, 99, 100, 125, 136, 140, 145, 170, 170, 179, 180, 193, 200, 213, 219, 222, 245, 251, 253, 267, 275, 280, 292, 320], "q = (1/2, 1/2, 1/2)": [-19, -16, 37, 44, 46, 49, 50, 55, 60, 65, 76, 84, 84, 92, 104, 110, 122, 140, 148, 159, 164, 173, 182, 189, 214, 214, 225, 236, 240, 255, 262, 271, 273, 284, 286, 300], "q = (1/2, 1/2, 0)": [-4, 25, 40, 42, 47, 51, 51, 55, 58, 70, 78, 81, 82, 84, 99, 125, 143, 150, 153, 168, 171, 171, 182, 195, 199, 205, 214, 223, 239, 248, 253, 258, 278, 280, 307, 323], "q = (1, 0, 1/2) ≡ (0, 1, 1/2)": [21, 35, 38, 40, 40, 49, 54, 61, 65, 72, 73, 82, 87, 89, 98, 138, 144, 150, 168, 169, 170, 173, 187, 191, 192, 205, 215, 225, 240, 240, 263, 266, 277, 279, 286, 301]}, "dispersion_cm-1": {"(ζ, 0, 0)": {"ζ = 0": [-40, 0, 0, 0, 38, 43, 54, 62, 65, 68, 71, 74, 92, 99, 106, 122, 137, 138, 152, 160, 162, 163, 173, 186, 199, 217, 222, 231, 240, 243, 255, 263, 268, 290, 293, 349], "ζ = 1/2*": [-17, 33, 34, 40, 42, 49, 51, 56, 61, 67, 77, 79, 83, 88, 103, 128, 130, 144, 157, 157, 175, 182, 187, 188, 199, 208, 216, 219, 237, 246, 254, 273, 278, 281, 282, 337], "ζ = 1": [-30, 22, 25, 29, 44, 58, 58, 60, 61, 64, 70, 71, 86, 96, 96, 106, 113, 135, 154, 157, 172, 178, 183, 192, 212, 221, 221, 222, 237, 238, 251, 263, 267, 284, 304, 318]}, "(0, ζ, 0)": {"ζ = 0": [-40, 0, 0, 0, 38, 43, 54, 62, 65, 69, 71, 74, 90, 99, 106, 122, 137, 152, 157, 162, 162, 173, 178, 185, 196, 222, 223, 223, 231, 248, 255, 263, 281, 286, 290, 311], "ζ = 1/2*": [-35, 15, 27, 32, 48, 49, 55, 61, 62, 65, 72, 78, 83, 89, 103, 111, 129, 147, 154, 156, 169, 182, 188, 191, 200, 209, 217, 224, 239, 241, 255, 261, 274, 284, 307, 310], "ζ = 1": [-30, 22, 25, 29, 44, 58, 58, 60, 61, 64, 70, 71, 86, 96, 96, 106, 113, 135, 154, 157, 172, 178, 183, 192, 212, 221, 221, 222, 237, 238, 251, 263, 267, 284, 304, 318]}, "(0, 0, ζ)": {"ζ = 0": [-40, 0, 0, 0, 38, 43, 54, 62, 65, 68, 73, 74, 90, 99, 106, 122, 137, 138, 160, 161, 162, 169, 173, 186, 217, 222, 222, 231, 242, 243, 255, 257, 263, 290, 293, 319], "ζ = 1/4*": [-33, 19, 20, 44, 46, 46, 47, 60, 62, 65, 69, 72, 76, 99, 104, 125, 137, 145, 146, 156, 172, 177, 186, 190, 203, 216, 217, 223, 245, 252, 254, 263, 267, 289, 290, 319], "ζ = 1/2": [-26, 25, 36, 37, 41, 43, 53, 57, 63, 65, 66, 70, 83, 99, 100, 125, 136, 140, 145, 170, 170, 179, 180, 193, 200, 213, 219, 222, 245, 251, 253, 267, 275, 280, 292, 320]}}, "density_of_states": {"bin_width_cm-1": 20, "percent_of_modes": [2, 6, 12, 11, 7, 3, 5, 7, 6, 7, 7, 5, 6, 7, 4, 3, 1, 0], "percent_imaginary": 2.5}, "mean_frequency_cm-1": null, "zero_point_energy_meV_per_atom": null, "vibrational_entropy_J_per_K_mol_atoms": null, "isochoric_heat_capacity_J_per_K_mol_atoms": null}, "ground_state": {"method": "r²SCAN", "program": "our DFT code", "energy_above_hull_meV_per_atom": 14, "magnetic_order": "none"}, "notes_on_the_results": {"notes": ["There are imaginary modes at 5 of the 6 wavevectors that were calculated. The lowest calculated mode is 40i cm⁻¹ at Γ. It has 76% of its kinetic energy on Ag and 24% on F. So the crystal would distort at 0 K, unless zero-point motion prevents it. Heat can make such a structure stable, which harmonic phonons can't show.", "The sums over the modes don't count as values, since they need every mode to be real. With every imaginary mode, which is 2.5% of all, taken as a real one of the same size, the sums over the zone give a mean frequency of 148 cm⁻¹, a zero-point energy of 27.6 meV per atom, and at 298 K an entropy of 40.2 and a heat capacity of 23.6 J/(K·mol of atoms)."]}, "run_times": {"this_property": ["Our DFT code, r²SCAN single point, 99 runs: from 10 s (12 atoms, 360 k-points) to 84 s (24 atoms, 180 k-points) on 16 vCPUs, summing to 58 min.", "Our DFT code, r²SCAN DFPT permittivity and Born charges with their ground state (12 atoms, 240 k-points, further k-points of its own for the field's response): 10 min on 16 vCPUs (Intel Xeon).", "phonopy, phonon spectrum and thermal properties from given force constants (12 atoms): 3 s on 4 vCPUs (AMD EPYC).", "phonopy, phonon density of states from given force constants (12 atoms): 2 s on 4 vCPUs (AMD EPYC).", "phonopy, phonon dispersion from given force constants (12 atoms): 1 s on 4 vCPUs (AMD EPYC).", "Together these used 18 vCPU-hours."]}}